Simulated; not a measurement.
{"material": "amorphous SiO₂/largely crystalline HfO₂ with an oxide layer of 75% U and 25% Al", "family": "dipole layers between amorphous silica and largely crystalline hafnia", "design": {"dopant": "U", "codopant": "Al", "share": 25}, "added_cations_1e14_per_cm2": {"Al": 1.81, "U": 5.44}, "method": "Learned potentials made this structure. NEP89 quenched the two films, and PET-MAD relaxed them, and then, with every mass set to 25 u, melted the middle of the stack at 5000 K, held it at 3200 K for 4.5 ps, cooled it to 1400 K in 9 ps and then to 100 K, and relaxed it. r²SCAN at 500 eV (PAW, Γ point, dipole correction) then relaxed it for up to 12 steps, towards 0.12 eV/Å. Atoms tagged 0 stayed where the potentials put them, and those tagged 2 moved as one body. The undoped stacks' and crystalline oxides' values were calculated beforehand in the DFT code, with the same PAW files. A threshold shift is the vacuum step of a blank, which is the same stack with a layer of HfO₂, less this stack's.", "check_against_measurements": "This method missed its check: for six elements, differences between mean shifts were 0.32 V off, where 0.25 was allowed and predicting no change gives 0.44. That supports a large change's direction, and not its size. The other quantities are unchecked. Measured with Al alone, in other stacks: +40 mV for each 10¹⁴/cm² (Suarez-Segovia et al., IEEE Electron Device Letters), and +0.12 V for 0.56 nm of its oxide (Zheng et al., IEEE Transactions on Electron Devices, 2022). No measured shift was compared for U.", "limits": "There is no silicon channel, gate metal or fixed charge, and the layer was put at the interface by hand. The potentials have no explicit long-range electrostatics. PET-MAD's energies favour large dipoles more than r²SCAN's do, so it probably exaggerates differences between layers. The slab's free faces can set its gap. The melt's height is fixed by an assumed volume for each oxide, which the added thickness mostly repeats.", "note": "This is one small glass. Its step scatters from glass to glass by 0.6 to 1.2 V, depending on the layer, so only the mean of many is a prediction. A state's shares are as the DFT code divides it among the atoms, and another division would give other shares.", "zero_of_the_shifts": "The blank only adds HfO₂ to HfO₂, which should shift nothing, yet its vacuum step lies 0.26 ± 0.05 V from that of the stack with no layer, for an unknown cause. So the zero of these shifts is unsure by about that much, and those from the blank were mostly more negative than the measured ones. This layer's mean shift is negative from the blank and positive from the stack with no layer, so the calculation doesn't show which way it moves a threshold.", "threshold_shift_of_all_cells_V": {"mean": -0.113, "standard_error": 0.063, "cells": 118, "mean_from_the_stack_with_no_layer": 0.161}, "r2SCAN": {"vacuum_step_hafnia_less_silica_eV": -1.832, "slab_gap_eV": 1.701, "highest_filled_state_shares": {"Si": 0.0, "O": 0.95, "Hf": 0.05, "Al": 0.0, "U": 0.01}, "lowest_empty_state_shares": {"Si": 0.0, "O": 0.09, "Hf": 0.0, "Al": 0.0, "U": 0.9}, "threshold_shift_V": -0.1, "largest_force_left_eV_per_angstrom": 0.103, "dopants": {"Al": {"effective_coordination_number": 3.96, "oxygen_bond_angstrom": 1.759, "share_of_its_oxygens_on_Si": 0.43, "share_of_its_oxygens_on_Hf": 0.29}, "U": {"effective_coordination_number": 3.58, "oxygen_bond_angstrom": 1.959, "share_of_its_oxygens_on_Si": 0.26, "share_of_its_oxygens_on_Hf": 0.39}}, "Si_O_Si_bridges": 42, "oxygens_on_one_Si": 12, "O_O_bonds": 0}, "structure_from_the_learned_potentials": {"cell_angstrom": [10.5, 10.5, 30.0], "elements": "Si O O O O Si Si O O O Si O Si O O Si Si O Si Si O O O O O O O Si O O Si O O O O O O O Si O Si Si O O Si O Si O O O O Si O O O O Si O O O Si O O Si O O Si O O Si Si Si O Hf Hf O O O O O O O O Hf O Hf O O O O O Hf O Hf O Hf O O O O O Hf Hf O O Hf Hf O O O O O Hf Hf O O O O Hf Hf O O O O Hf Hf O O O O Hf Hf O O Hf Hf O Hf Hf O O O Hf O Al O O U O U O O O O O Al O O O U O O O O O U O O O O U O U", "tags": "00000101101101110010101010110010110000110110010101101101111000011010010022122212111111222121212112212111221211122211112212211211122222211221221111111111111111111111111111111", "positions_angstrom": [[2.89, 8.423, 5.785], [7.888, 6.806, 6.133], [8.286, 2.009, 7.111], [9.665, 8.575, 5.637], [4.387, 8.602, 5.21], [1.06, 7.22, 15.792], [6.776, 9.222, 8.666], [4.156, 3.433, 9.797], [0.558, 4.626, 12.999], [8.072, 8.752, 7.802], [1.276, 9.386, 13.669], [7.859, 5.276, 10.727], [1.938, 3.24, 6.852], [7.288, 10.404, 9.657], [1.522, 5.663, 15.541], [9.189, 5.032, 9.846], [1.843, 8.073, 8.326], [3.144, 2.26, 6.372], [7.289, 5.744, 12.196], [1.388, 6.0, 6.327], [6.001, 1.878, 10.521], [4.971, 0.527, 5.62], [2.246, 9.32, 12.357], [1.742, 9.541, 5.428], [10.386, 5.807, 10.612], [8.966, 5.626, 8.321], [6.424, 4.445, 12.735], [10.194, 3.822, 14.138], [0.643, 9.047, 7.785], [0.4, 2.81, 6.548], [0.032, 2.065, 10.034], [2.182, 4.626, 6.089], [6.171, 8.05, 9.609], [0.095, 9.009, 19.174], [7.006, 9.18, 5.375], [5.868, 2.868, 6.064], [1.496, 6.551, 7.858], [10.315, 5.756, 6.029], [2.482, 8.04, 11.402], [5.647, 9.713, 11.532], [8.16, 8.385, 6.208], [6.591, 0.455, 11.039], [8.425, 6.246, 13.198], [10.125, 0.452, 6.157], [8.85, 5.644, 6.698], [1.602, 2.245, 10.484], [0.329, 9.528, 6.247], [1.937, 8.276, 9.894], [4.987, 1.571, 8.123], [9.667, 3.449, 9.866], [1.674, 6.862, 12.154], [9.874, 1.693, 7.129], [10.015, 1.103, 11.251], [7.41, 6.487, 15.994], [2.157, 7.042, 5.35], [6.344, 7.061, 12.013], [5.564, 8.124, 11.113], [2.23, 4.712, 10.89], [9.171, 2.9, 13.194], [5.635, 9.435, 7.54], [4.702, 1.822, 6.531], [6.578, 3.609, 8.426], [3.113, 8.473, 7.402], [1.035, 5.457, 11.703], [10.193, 9.365, 13.146], [1.97, 3.516, 8.437], [2.546, 3.466, 9.938], [10.328, 1.296, 8.614], [8.047, 4.34, 6.234], [5.463, 2.668, 9.233], [7.188, 3.207, 6.956], [5.518, 9.542, 5.926], [3.568, 2.274, 22.963], [0.067, 0.804, 24.356], [1.752, 7.641, 19.372], [7.063, 2.274, 22.967], [5.313, 4.761, 24.733], [5.318, 7.202, 24.783], [5.434, 0.95, 20.809], [5.319, 10.011, 24.729], [3.788, 3.744, 19.099], [6.392, 0.68, 18.336], [5.144, 8.903, 21.145], [3.555, 10.305, 20.625], [7.213, 3.316, 15.091], [0.061, 5.018, 20.674], [0.064, 4.802, 22.776], [0.062, 7.525, 22.97], [0.073, 10.053, 22.771], [8.895, 8.945, 21.183], [1.82, 10.008, 24.727], [5.196, 7.623, 19.45], [3.565, 4.802, 22.777], [3.555, 5.05, 20.674], [0.066, 2.276, 22.969], [7.172, 4.968, 20.689], [1.821, 8.946, 21.105], [3.566, 7.523, 22.973], [8.814, 4.761, 24.731], [7.139, 6.205, 18.89], [7.07, 7.521, 22.964], [1.35, 1.315, 16.165], [8.851, 7.657, 19.517], [1.843, 6.201, 20.92], [1.82, 1.95, 24.779], [3.568, 0.804, 24.354], [5.394, 2.44, 19.389], [8.812, 7.206, 24.79], [1.752, 0.949, 20.604], [6.762, 9.687, 16.079], [8.966, 3.742, 21.16], [3.572, 10.048, 22.772], [7.066, 6.055, 24.36], [8.814, 3.391, 23.258], [0.003, 6.517, 19.269], [1.71, 7.372, 17.3], [8.439, 2.107, 17.195], [0.516, 2.702, 14.97], [7.065, 0.806, 24.358], [8.815, 8.641, 23.255], [8.566, 0.727, 14.816], [1.813, 4.758, 24.731], [8.82, 10.014, 24.723], [8.755, 6.23, 20.981], [2.046, 2.407, 19.125], [1.815, 8.639, 23.255], [4.104, 5.332, 16.173], [1.76, 3.615, 20.982], [4.701, 2.073, 12.929], [5.314, 1.954, 24.786], [5.315, 3.394, 23.258], [5.319, 8.639, 23.256], [1.81, 7.2, 24.785], [7.066, 10.051, 22.774], [0.061, 6.054, 24.361], [7.075, 10.26, 20.656], [5.842, 3.688, 17.245], [1.816, 3.392, 23.256], [3.563, 6.053, 24.363], [5.391, 8.16, 17.442], [8.814, 1.954, 24.785], [7.067, 4.799, 22.776], [0.054, 10.312, 20.629], [5.292, 3.596, 21.136], [7.021, 8.008, 16.741], [7.142, 3.475, 19.332], [3.502, 6.362, 19.01], [6.119, 2.649, 13.824], [3.54, 8.942, 19.152], [7.55, 4.367, 17.314], [4.028, 7.687, 11.213], [3.732, 1.163, 18.948], [6.974, 8.664, 19.56], [1.272, 0.406, 14.237], [8.482, 8.648, 17.6], [8.8, 6.327, 14.882], [8.769, 0.57, 19.83], [1.326, 4.429, 18.525], [5.336, 6.114, 20.826], [8.646, 0.263, 17.359], [9.36, 4.702, 15.171], [9.202, 4.717, 17.859], [2.558, 2.757, 16.956], [0.626, 1.477, 18.132], [9.993, 7.39, 15.538], [9.512, 0.85, 13.215], [10.308, 10.363, 16.466], [7.403, 0.898, 12.368], [1.756, 8.303, 14.768], [5.283, 1.31, 15.598], [2.668, 4.96, 17.178], [3.029, 10.478, 16.457], [4.925, 10.352, 16.837]]}, "structure_after_r2SCAN": {"cell_angstrom": [10.5, 10.5, 30.0], "elements": "Si O O O O Si Si O O O Si O Si O O Si Si O Si Si O O O O O O O Si O O Si O O O O O O O Si O Si Si O O Si O Si O O O O Si O O O O Si O O O Si O O Si O O Si O O Si Si Si O Hf Hf O O O O O O O O Hf O Hf O O O O O Hf O Hf O Hf O O O O O Hf Hf O O Hf Hf O O O O O Hf Hf O O O O Hf Hf O O O O Hf Hf O O O O Hf Hf O O Hf Hf O Hf Hf O O O Hf O Al O O U O U O O O O O Al O O O U O O O O O U O O O O U O U", "tags": "00000101101101110010101010110010110000110110010101101101111000011010010022122212111111222121212112212111221211122211112212211211122222211221221111111111111111111111111111111", "positions_angstrom": [[2.89, 8.423, 5.785], [7.888, 6.806, 6.133], [8.286, 2.009, 7.111], [9.665, 8.575, 5.637], [4.387, 8.602, 5.21], [1.257, 7.498, 15.609], [6.776, 9.222, 8.666], [4.177, 3.431, 9.807], [0.611, 4.724, 12.9], [8.072, 8.752, 7.802], [1.428, 9.683, 13.572], [7.893, 5.317, 10.703], [1.938, 3.24, 6.852], [7.315, 10.416, 9.626], [1.7, 5.934, 15.372], [9.224, 5.071, 9.828], [1.843, 8.073, 8.326], [3.144, 2.26, 6.372], [7.37, 5.846, 12.158], [1.388, 6.0, 6.327], [6.062, 1.904, 10.514], [4.971, 0.527, 5.62], [2.242, 9.507, 12.188], [1.742, 9.541, 5.428], [10.423, 5.89, 10.544], [8.966, 5.626, 8.321], [6.495, 4.587, 12.752], [10.171, 4.02, 14.01], [0.643, 9.047, 7.785], [0.4, 2.81, 6.548], [0.067, 2.112, 10.008], [2.182, 4.626, 6.089], [6.156, 8.082, 9.632], [0.388, 9.43, 18.884], [7.006, 9.18, 5.375], [5.868, 2.868, 6.064], [1.496, 6.551, 7.858], [10.315, 5.756, 6.029], [2.518, 8.138, 11.384], [5.734, 9.78, 11.569], [8.16, 8.385, 6.208], [6.678, 0.493, 11.015], [8.591, 6.37, 13.053], [10.125, 0.452, 6.157], [8.85, 5.644, 6.698], [1.625, 2.307, 10.498], [0.329, 9.528, 6.247], [1.994, 8.288, 9.876], [4.987, 1.571, 8.123], [9.708, 3.494, 9.855], [1.693, 6.972, 12.135], [9.874, 1.693, 7.129], [10.05, 1.209, 11.277], [7.585, 6.836, 15.775], [2.157, 7.042, 5.35], [6.415, 7.153, 12.04], [5.606, 8.198, 11.149], [2.28, 4.807, 10.826], [9.08, 3.138, 13.092], [5.635, 9.435, 7.54], [4.702, 1.822, 6.531], [6.578, 3.609, 8.426], [3.113, 8.473, 7.402], [1.088, 5.573, 11.616], [10.284, 9.665, 13.247], [1.97, 3.516, 8.437], [2.572, 3.513, 9.924], [10.328, 1.296, 8.614], [8.047, 4.34, 6.234], [5.479, 2.666, 9.227], [7.188, 3.207, 6.956], [5.518, 9.542, 5.926], [3.884, 2.755, 22.714], [0.383, 1.284, 24.107], [2.056, 8.061, 19.162], [7.379, 2.754, 22.719], [5.628, 5.242, 24.484], [5.634, 7.683, 24.535], [5.729, 1.397, 20.543], [5.635, 10.491, 24.48], [4.004, 4.148, 18.875], [6.652, 0.988, 18.106], [5.45, 9.364, 20.897], [3.867, 10.754, 20.4], [7.292, 3.597, 15.06], [0.367, 5.459, 20.408], [0.38, 5.282, 22.527], [0.378, 8.006, 22.722], [0.388, 10.534, 22.523], [9.252, 9.413, 20.916], [2.136, 10.489, 24.478], [5.521, 7.989, 19.263], [3.88, 5.283, 22.529], [3.833, 5.481, 20.456], [0.381, 2.757, 22.721], [7.473, 5.394, 20.457], [2.14, 9.4, 20.815], [3.881, 8.004, 22.724], [9.129, 5.242, 24.483], [7.264, 6.544, 18.647], [7.386, 8.002, 22.716], [1.5, 1.607, 16.027], [9.186, 8.14, 19.249], [2.134, 6.652, 20.703], [2.135, 2.43, 24.531], [3.884, 1.284, 24.106], [5.659, 2.918, 19.141], [9.127, 7.686, 24.542], [2.09, 1.403, 20.45], [6.738, 10.006, 15.814], [9.276, 4.211, 20.906], [3.887, 10.528, 22.524], [7.382, 6.536, 24.111], [9.13, 3.872, 23.009], [0.325, 6.973, 19.036], [1.962, 7.672, 17.082], [8.722, 2.529, 17.035], [0.414, 2.798, 14.762], [7.38, 1.286, 24.11], [9.131, 9.122, 23.007], [8.37, 1.13, 14.754], [2.129, 5.238, 24.483], [9.135, 10.495, 24.475], [9.023, 6.696, 20.662], [2.288, 2.807, 18.95], [2.131, 9.12, 23.007], [4.302, 5.673, 15.979], [2.071, 4.061, 20.781], [4.94, 2.105, 12.925], [5.629, 2.435, 24.537], [5.63, 3.874, 23.009], [5.634, 9.12, 23.008], [2.125, 7.681, 24.537], [7.382, 10.532, 22.526], [0.376, 6.534, 24.112], [7.345, 10.667, 20.426], [6.031, 4.043, 17.189], [2.132, 3.872, 23.007], [3.878, 6.534, 24.114], [5.592, 8.448, 17.256], [9.129, 2.435, 24.536], [7.382, 5.28, 22.528], [0.356, 10.783, 20.295], [5.581, 4.049, 20.863], [7.156, 8.367, 16.459], [7.478, 3.83, 19.142], [3.78, 6.784, 18.806], [6.325, 2.756, 13.804], [3.898, 9.429, 18.861], [7.76, 4.765, 17.164], [4.069, 7.784, 11.308], [4.01, 1.587, 18.674], [7.29, 9.024, 19.372], [1.539, 0.699, 14.099], [8.611, 9.07, 17.299], [8.983, 6.598, 14.714], [9.001, 0.964, 19.518], [1.522, 4.791, 18.392], [5.614, 6.546, 20.667], [8.683, 0.671, 17.105], [9.478, 4.956, 15.097], [9.394, 5.218, 17.725], [2.638, 3.145, 16.723], [0.911, 1.69, 18.071], [10.188, 7.646, 15.375], [9.576, 1.102, 13.247], [10.36, 10.818, 16.168], [7.579, 0.928, 12.295], [1.96, 8.577, 14.611], [5.292, 1.683, 15.664], [2.88, 5.328, 17.001], [3.112, 10.758, 16.316], [4.991, 10.647, 16.806]]}, "run_times": ["melt and quench of 2 cells with the learned potential PET-MAD, 64 runs (173 atoms): 2,999 to 6,741 s each on 4 vCPUs (AMD EPYC, Intel Xeon).", "r²SCAN relaxation, 126 runs (173 atoms): 633 to 6,068 s each on 16 vCPUs (AMD EPYC, Intel Xeon).", "HSE06 single point, 4 runs (173 atoms): 687 to 966 s each on 16 vCPUs (AMD EPYC, Intel Xeon)."]}